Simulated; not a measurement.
{"formula": "Ba6Bi2Te3O18", "space_group": "Immm", "property": "relaxed structure and formation energy", "method": {"name": "r²SCAN", "program": "dft", "known_error": "On oxides and halides in our tests, it missed measured formation enthalpies by 0.07 eV per atom and volumes by 1% on average. Its competing phases and elements may have used any of our builds. Put on one zero, their energies agreed within 0.13 meV per atom in nine of ten, but about one magnetic run in fifty ended in another state."}, "notes": ["A learned potential took the relaxation's first steps, and DFT finished it. No distortion of lower symmetry was looked for, except any that an order of spins or orbitals brings, so the crystal may be unstable against one.", "The values with spin–orbit coupling rest on a further run, with no atom moved. All the others leave it out. In our tests on four compounds of Pb, formation energies lay 0.12 eV per atom below measured enthalpies on average without the coupling, and 0.03 below with it.", "The hull is built from a list of measured and predicted phases of these elements, in the same method. Most of those were relaxed by a learned potential and then loosely by DFT, which in a few left the potential's cell as it was.", "Without spin–orbit coupling, which lowers free atoms of Tl, Pb, Bi and Po, the cohesive energy is too high.", "A label such as Ba1 counts that element's sites, in the structure's order.", "The formation energy is relative to bcc Ba, rhombohedral Bi, trigonal Te and O₂ molecules.", "Our list of phases has no other structure of this formula, so none was compared.", "The relaxed crystal is itself among the listed phases, one from the Materials Project.", "With spin–orbit coupling a gap in r²SCAN is usually too narrow, so it needn't be nearer the real one than the gap without."], "caution": "Some of these results are doubtful; see the notes after them.", "values": {"formation_energy_eV_per_atom": -2.148, "energy_above_hull_meV_per_atom": 0, "cohesive_energy_eV_per_atom": 4.72, "band_gap_eV": 2.6, "density_g_per_cm3": 6.88, "volume_Å3_per_atom": 15.92, "magnetic_order": "none", "formation_energy_with_spin_orbit_eV_per_atom": -2.103, "band_gap_with_spin_orbit_eV": 2.3, "dimensions_of_bonding": 3, "is_polar": false, "nearest_neighbours_Å": {"Te–O": 1.89, "Bi–O": 2.29, "Ba–O": 2.79}, "neighbours": {"Ba1 and Ba2": "12 O at 2.79 to 3.24 Å [BaO₁₂ cuboctahedron]", "Bi": "6 O (4 at 2.29 and 2 at 2.30 Å) [BiO₆ octahedron]", "Te1 and Te2": "6 O at 1.89 to 1.96 Å [TeO₆ octahedron]", "O1 and O5": "1 Te at 1.89 to 1.90 Å and 4 Ba at 2.79 to 3.04 Å", "O2, O3 and O4": "1 Te at 1.94 to 1.96 Å, 1 Bi at 2.29 to 2.30 Å (Te–O–Bi 179 to 180°) and 4 Ba at 3.00 to 3.24 Å"}, "shortest_distances_of_other_pairs_Å": {"Ba–Te": 3.58, "Ba–Bi": 3.77, "Ba–Ba": 3.79}, "lowest_mixture_of_other_formulas": [{"formula": "Ba3Bi2TeO9", "space_group": "P-3c1", "share_of_atoms": 0.517, "formation_energy_eV_per_atom": -2.099, "structure_is_from": "the Materials Project"}, {"formula": "Ba3Te2O9", "space_group": "P6_3/mmc", "share_of_atoms": 0.483, "formation_energy_eV_per_atom": -2.157, "structure_is_from": "the Materials Project"}], "energy_above_that_mixture_meV_per_atom": -21}, "structure": {"cell": {"a": 6.003, "b": 8.519, "c": 18.053}, "sites": [["Ba", "4g", 0, 0.2776, 0], ["Ba", "8l", 0, 0.2329, 0.3467], ["Bi", "4i", 0, 0, 0.1664], ["Te", "2b", 0, 0.5, 0.5], ["Te", "4j", 0.5, 0, 0.3314], ["O", "4h", 0, 0.278, 0.5], ["O", "8l", 0, 0.2699, 0.1685], ["O", "8m", 0.2699, 0, 0.0771], ["O", "8m", 0.2713, 0, 0.2555], ["O", "8m", 0.275, 0, 0.4058]], "relaxed_in": "r²SCAN", "before_relaxation": {"source": "a calculated one from the Materials Project", "space_group": "Immm", "cell": {"a": 6.069, "b": 8.634, "c": 18.252}, "sites": [["Ba", "4g", 0, 0.2787, 0], ["Ba", "8l", 0, 0.2333, 0.3458], ["Bi", "4i", 0, 0, 0.1659], ["Te", "2b", 0, 0.5, 0.5], ["Te", "4j", 0.5, 0, 0.3312], ["O", "4h", 0, 0.2783, 0.5], ["O", "8l", 0, 0.2693, 0.1686], ["O", "8m", 0.2694, 0, 0.0776], ["O", "8m", 0.2703, 0, 0.2552], ["O", "8m", 0.2743, 0, 0.4058]]}}, "notes_on_the_results": {"notes": ["Through its 12 O, Ba1 shares faces with 6 Ba, 2 Bi and 4 Te, and corners with 12 Ba. Through its 12 O, Ba2 shares faces with 6 Ba, 3 Bi and 4 Te, and corners with 12 Ba. Through its 6 O, Bi shares faces with 8 Ba, and corners with 6 Te. Through its 6 O, each Te shares faces with 8 Ba, and corners with 4 Bi.", "No moments survive from a start with parallel spins.", "Whether the band gap is direct is left open, since the calculated cell is nearly 3 copies of a smaller one, whose bands it folds together.", "Without spin–orbit coupling, a wide gap in r²SCAN of an oxide of Bi is typically within about 10% of the measured edge of absorption."]}, "run_times": {"relaxation_and_ground_state": ["The learned potential PET-MAD, first guess at the structure, which DFT may not use (29 atoms): 13 s on 4 vCPUs (AMD EPYC).", "r²SCAN single point, 2 runs (29 atoms): 13 s (16 k-points) and 30 s (24 k-points, spin-polarised) on 4 vCPUs (AMD EPYC).", "r²SCAN single point (29 atoms, 72 k-points): 12 s on 16 vCPUs (AMD EPYC).", "r²SCAN relaxation (29 atoms, 24 k-points, 7 steps): 16 s on 16 vCPUs (AMD EPYC).", "r²SCAN single point with band energies, 2 runs (29 atoms, 24 k-points): 20 s (bands at 53 k-points) and 31 s (bands at 60 k-points) on 16 vCPUs (AMD EPYC).", "r²SCAN+SOC single point with band energies, 2 runs (29 atoms, 16 k-points): 18 s (bands at 9 k-points) and 48 s (with a search for the band edges over many further k-points) on 16 vCPUs (AMD EPYC).", "Together these used 42 vCPU-minutes."]}}